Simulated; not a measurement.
{"formula": "TlMgPuBr6", "space_group": "P-31c", "property": "relaxed structure and formation energy", "method": {"name": "r²SCAN+rVV10", "program": "dft", "known_error": "On compounds of Pa to Cm in our tests, with or without rVV10, it missed over 50 measured formation enthalpies by 0.07 to 0.08 eV per atom and 147 volumes by 2.2% on average."}, "notes": ["A learned potential took the relaxation's first steps, and DFT finished it. No distortion of lower symmetry was looked for, except any that an order of spins or orbitals brings, so the crystal may be unstable against one.", "The values with spin–orbit coupling rest on a further run, with no atom moved and the spins started along c. All the others leave it out. With Pa to Cm we haven't tested the coupling's effect on the formation energy against measurement, and it can differ much between functionals and between programs.", "The hull is built from a list of measured and predicted phases of these elements, in the same method. Most of those were relaxed by a learned potential and then loosely by DFT, which in a few left the potential's cell as it was.", "In our tests the cohesive energies of Th to Cm missed by up to 1 eV per atom.", "Without spin–orbit coupling, which lowers free atoms of Tl, Pb, Bi and Po, the cohesive energy is too high.", "The density takes Pu's mass number as 244.", "Our list of phases has no other structure of this formula, so none was compared.", "A partly filled 5f shell has several states in r²SCAN, and a calculation can end in one that is up to 0.1 eV per atom above the lowest, with another gap and another ranking of the magnetic orders.", "The moments on plutonium are the spins alone, without the orbital moment, which opposes the spin and is usually as large or larger. The real moments on plutonium, and their order, may be quite different, or they may vanish. With five 5f electrons plutonium's real moment is about 1 μB at most, and with six it is zero, so a larger spin here doesn't mean a larger real moment.", "Plutonium has no stable isotope, so this crystal is radioactive.", "With spin–orbit coupling a gap in r²SCAN+rVV10 is usually too narrow, so it needn't be nearer the real one than the gap without.", "r²SCAN+rVV10 can choose the wrong magnetic order, or give one to a crystal that really has none."], "caution": "Some of these results are doubtful; see the notes after them.", "structure": {"cell": {"a": 7.225, "c": 13.715}, "sites": [["Tl", "2b", 0, 0, 0], ["Mg", "2c", "1/3", "2/3", 0.25], ["Pu", "2d", "2/3", "1/3", 0.25], ["Br", "12i", 0.0206, 0.381, 0.1349]], "relaxed_in": "r²SCAN+rVV10", "before_relaxation": {"source": "a calculated one from the Alexandria database", "space_group": "P-31c", "cell": {"a": 7.306, "c": 14.393}, "sites": [["Tl", "2b", 0, 0, 0], ["Mg", "2c", "1/3", "2/3", 0.25], ["Pu", "2d", "2/3", "1/3", 0.25], ["Br", "12i", 0.0188, 0.3792, 0.1406]]}}, "values": {"formation_energy_eV_per_atom": -1.604, "energy_above_hull_meV_per_atom": 58, "cohesive_energy_eV_per_atom": 3.47, "band_gap_eV": 1.06, "gap_is_direct": true, "least_direct_gap_eV": 1.06, "density_g_per_cm3": 5.1, "volume_Å3_per_atom": 34.45, "magnetic_order": "ferromagnetic", "kind_of_order_is_decided_in_this_method": false, "net_moment_μB_per_formula_unit": 5.0, "formation_energy_with_spin_orbit_eV_per_atom": -1.571, "band_gap_with_spin_orbit_eV": 0.91, "dimensions_of_bonding": 3, "is_polar": false, "nearest_neighbours_Å": {"Mg–Br": 2.68, "Pu–Br": 2.88, "Tl–Br": 3.26}, "neighbours": {"Tl": "6 Br at 3.26 Å [TlBr₆ octahedron]", "Mg": "6 Br at 2.68 Å [MgBr₆ octahedron, angles 86 to 96°]", "Pu": "6 Br at 2.88 Å [PuBr₆ octahedron, angles 79 to 96°]", "Br": "1 Mg at 2.68 Å, 1 Pu at 2.88 Å and 1 Tl at 3.26 Å"}, "lowest_mixture_of_other_formulas": [{"formula": "Tl2PuBr5", "space_group": "Pnma", "share_of_atoms": 0.444, "formation_energy_eV_per_atom": -1.49, "structure_is_from": "Alexandria"}, {"formula": "MgBr2", "space_group": "P-3m1", "share_of_atoms": 0.333, "formation_energy_eV_per_atom": -1.71, "structure_is_from": "the Materials Project"}, {"formula": "PuBr3", "space_group": "C2/m", "share_of_atoms": 0.222, "formation_energy_eV_per_atom": -1.936, "structure_is_from": "the Materials Project"}], "energy_above_that_mixture_meV_per_atom": 58}, "notes_on_the_results": {"notes": ["Through its 6 Br, Tl shares corners with 6 Mg and 6 Pu. Through its 6 Br, Mg shares edges with 3 Pu, and corners with 6 Tl. Through its 6 Br, Pu shares edges with 3 Mg, and corners with 6 Tl.", "The formation energy is relative to hcp Tl, hcp Mg, distorted δ-Pu (not its usual form, antiferromagnetic in r²SCAN+rVV10, unlike the real metal) and solid Br₂.", "The magnetic order is undecided, since the lowest states are too close to rank with confidence.", "A distortion to a lower symmetry strains the crystal by up to 0.3% and shifts atoms by up to 0.02 Å, which is averaged out in the structure that is given.", "The band gap is direct, at M. Both edges of the gap belong to the majority spin. The valence bands are as high at L, to within 0.01 eV. r²SCAN puts the filled 5f levels of plutonium too high and the empty ones too low, so the real gap may be much wider than r²SCAN's, as it was by 1.5 to 2 eV in our tests of three dioxides.", "Spin–orbit coupling changes the gap by at most a third, and on average narrows the direct gaps by under a third of the least one, so the bands are taken not to be inverted by it."]}, "run_times": {"relaxation_and_ground_state": ["The learned potential PET-OMat, first guess at the structure, which DFT may not use (18 atoms): 13 s on 4 vCPUs (AMD EPYC).", "r²SCAN+rVV10 single point, 22 runs (spin-polarised): from 26 s (18 atoms, 48 k-points, light settings) to 28 min (36 atoms, 32 k-points) on 16 vCPUs, summing to 74 min.", "r²SCAN+rVV10 relaxation, 5 runs (spin-polarised): from 2.2 min (18 atoms, 196 k-points, 2 steps) to 14 min (36 atoms, 12 k-points, 9 steps) on 16 vCPUs (Intel Xeon), summing to 36 min.", "r²SCAN+rVV10 single point with band energies, 3 runs (18 atoms, spin-polarised): from 77 s (12 k-points, bands at 14 k-points) to 4.1 min (60 k-points, bands at 58 k-points) on 16 vCPUs (Intel Xeon), summing to 7.8 min.", "r²SCAN+rVV10+SOC single point with band energies, 2 runs (18 atoms, 12 k-points): 5.0 min (bands at 14 k-points) and 10 min (with a search for the band edges over many further k-points) on 16 vCPUs.", "Together these used 36 vCPU-hours."]}}